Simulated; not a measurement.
{"formula": "Ti4SnSe8", "space_group": "R-3m", "property": "electric field gradients and quadrupole couplings", "method": {"name": "r²SCAN", "program": "dft", "known_error": "In our tests on 74 crystals, none a known magnet or with a U, 83 quadrupole couplings lay typically 10% from the measured ones, but small ones can be far off, and in four salts with nearly degenerate d orbitals Fe's Mössbauer splittings were mostly 1.6 to 3 times too large."}, "notes": ["The gradients are for atoms at rest. Vzz is the tensor's principal value of largest size. A coupling is the size of eQVzz/h, for the isotope's tabulated quadrupole moment Q (Stone, IAEA, INDC(NDS)-0833, 2021). A site's number counts its element's sites in the structure's order.", "Spin–orbit coupling is left out, which can move the gradients at and beside Sn. In our tests it moved some heavy elements' by next to nothing, and Bi's in Bi₂Se₃ by over half.", "The gradients are those of the magnetic state, whose order, uneven filling of the orbitals or slight distortion can give a site a gradient or an asymmetry that the structure's symmetry forbids. Where it makes a site's atoms differ, the largest is given. An NQR line leaves out the hyperfine field of that order, which would split it.", "The remaining notes are on the crystal's structure and ground state.", "Without a U, r²SCAN can turn an insulating sulfide or selenide with moments into a metal, as r²SCAN did GaV₄S₈ in our tests, though most such metals had no gap in HSE06 either.", "r²SCAN can give a metal moments that are too large, or that the real one lacks, and can choose the wrong order."], "caution": "Some of these results are doubtful; see the notes after them.", "structure": {"cell": {"a": 7.232, "c": 21.107}, "sites": [["Ti", "3a", 0, 0, 0], ["Ti", "9e", 0.5, 0, 0], ["Sn", "3b", 0, 0, 0.5], ["Se", "6c", 0, 0, 0.2625], ["Se", "18h", 0.1655, 0.8345, 0.0724]], "relaxed_in": "r²SCAN", "starting_structure": "a calculated one from the Alexandria database"}, "values": {"sites": {"Ti1": {"Vzz_1e21_V_per_m2": -2.2, "asymmetry": 0.0, "Vzz_axis": "along c", "isotope": "49Ti", "quadrupole_coupling_size_MHz": 13.2, "highest_NQR_line_MHz": 2.82}, "Ti2": {"Vzz_1e21_V_per_m2": -2.35, "asymmetry": 0.14, "Vzz_axis": "along c", "isotope": "49Ti", "quadrupole_coupling_size_MHz": 14.0, "highest_NQR_line_MHz": 3.0}, "Sn": {"Vzz_1e21_V_per_m2": -3.27, "asymmetry": 0.0}, "Se1": {"Vzz_1e21_V_per_m2": -3.72, "asymmetry": 0.0}, "Se2": {"Vzz_1e21_V_per_m2": 8.47, "asymmetry": 0.31}}}, "ground_state": {"method": "r²SCAN", "program": "dft", "energy_above_hull_meV_per_atom": 29, "magnetic_order": "ferromagnetic", "kind_of_order_is_decided_in_this_method": false}, "notes_on_the_results": {"notes": ["At Sn, Se1 and Se2, a coarser mesh of k-points may change the gradient by up to a quarter, or by 0.04 × 10²¹ V/m² where it is small.", "The remaining notes are on the crystal's structure and ground state.", "The magnetic order is undecided, since the lowest states are too close to rank with confidence."]}, "run_times": {"this_property": ["r²SCAN single point with electric field gradients, 2 runs (13 atoms, spin-polarised): 36 s (320 k-points) and 51 s (675 k-points) on 16 vCPUs (AMD EPYC)."]}}